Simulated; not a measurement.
{"formula": "BaHfRuO6", "space_group": "P312", "property": "Bader charges", "method": {"name": "r²SCAN, with Bader's analysis of the density", "program": "our DFT code", "known_error": "In our tests on over 100 crystals, our DFT code's and VASP's mean charges of an element differed by 0.01 e in the median, and by about 0.3 e at most, in perchlorates, where our DFT code's match a calculation with all the electrons."}, "notes": ["Sites are numbered by element in the order of the structure's list, and are given only where an element's atoms differ by 0.05 e or more.", "A range is over the atoms of one site, which the magnetic order or its distortion makes unlike.", "A Bader charge is not an oxidation state: in a salt it's usually smaller, and in an alloy it also counts how the atoms share the space.", "Our own script averages the atoms' charges, and gives any maximum of the density on a bond between two like atoms of a non-metal or metalloid to those atoms.", "The values leave out spin–orbit coupling.", "The remaining notes are on the crystal's structure and ground state.", "The magnetic orders were compared without spin–orbit coupling, which is strong on Ru, and can change which is lowest.", "r²SCAN can choose the wrong magnetic order, or give one to a crystal that really has none."], "caution": "The crystal's structure or ground state is in some doubt; see the notes after the results.", "structure": {"cell": {"a": 5.355, "c": 5.682}, "sites": [["Ba", "1a", 0, 0, 0], ["Hf", "1d", "1/3", "2/3", 0.5], ["Ru", "1f", "2/3", "1/3", 0.5], ["O", "6l", 0.3998, 0.0212, 0.6957]], "relaxed_in": "r²SCAN", "starting_structure": "a calculated one from the Alexandria database"}, "values": {"mean_charges_e": {"Ba": 1.71, "Hf": 2.68, "Ru": 2.26, "O": -1.11}, "charges_of_unlike_sites_e": {"O": {"from": -1.14, "to": -1.07}}, "mean_basin_volumes_Å3": {"Ba": 25.9, "Hf": 10.2, "Ru": 9.4, "O": 15.9}}, "ground_state": {"method": "r²SCAN", "program": "our DFT code", "energy_above_hull_meV_per_atom": 115, "magnetic_order": "ferromagnetic", "kind_of_order_is_decided_in_this_method": false}, "notes_on_the_results": {"notes": ["The remaining notes are on the crystal's structure and ground state.", "The magnetic order is undecided, since the lowest states are too close to rank with confidence.", "A distortion to a lower symmetry strains the crystal by up to 1.4% and shifts atoms by up to 0.04 Å, which is averaged out in the structure that is given.", "Without a U, the gap in r²SCAN of a compound with moments on an open d shell can be several times too narrow."]}, "run_times": {"this_property": ["Our DFT code, r²SCAN single point with Bader charges (9 atoms, 672 k-points, spin-polarised): 65 s on 16 vCPUs (AMD EPYC)."]}}